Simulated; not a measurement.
{"formula": "Sc5NCl8", "space_group": "C2/m", "property": "electric field gradients and quadrupole couplings", "method": {"name": "r²SCAN", "program": "dft", "known_error": "These runs use the DFT code's usual PAW data, as the ground state did."}, "notes": ["The gradients are for atoms at rest. Vzz is the tensor's principal value of largest size. A coupling is the size of eQVzz/h, for the isotope's tabulated quadrupole moment Q (Stone, IAEA, INDC(NDS)-0833, 2021). A site's number counts its element's sites in the structure's order.", "The gradients are those of the magnetic state, whose order, uneven filling of the orbitals or slight distortion can give a site a gradient or an asymmetry that the structure's symmetry forbids. Where it makes a site's atoms differ, the largest is given. An NQR line leaves out the hyperfine field of that order, which would split it.", "The remaining notes are on the crystal's structure and ground state.", "Without a U, r²SCAN can turn an insulating oxide or halide with moments into a metal.", "r²SCAN can give a metal moments that are too large, or that the real one lacks, and can choose the wrong order."], "caution": "Some of these results are doubtful; see the notes after them.", "structure": {"cell": {"a": 17.919, "b": 3.509, "c": 12.024, "beta": 130.04}, "sites": [["Sc", "2a", 0, 0, 0], ["Sc", "4i", 0.1572, 0, 0.6682], ["Sc", "4i", 0.4897, 0, 0.6114], ["N", "2c", 0, 0, 0.5], ["Cl", "4i", 0.0258, 0, 0.2354], ["Cl", "4i", 0.303, 0, 0.4394], ["Cl", "4i", 0.3287, 0, 0.1662], ["Cl", "4i", 0.3679, 0, 0.8929]], "relaxed_in": "r²SCAN", "starting_structure": "a calculated one from the Materials Project"}, "values": {"sites": {"Sc1": {"Vzz_1e21_V_per_m2": 3.36, "asymmetry": 0.42, "isotope": "45Sc", "quadrupole_coupling_size_MHz": 17.9, "highest_NQR_line_MHz": 3.76}, "Sc2": {"Vzz_1e21_V_per_m2": 1.07, "asymmetry": 0.48, "isotope": "45Sc", "quadrupole_coupling_size_MHz": 5.7, "highest_NQR_line_MHz": 1.19}, "Sc3": {"Vzz_1e21_V_per_m2": null}, "N": {"Vzz_1e21_V_per_m2": -1.18, "asymmetry": 0.34, "isotope": "14N", "quadrupole_coupling_size_MHz": 0.585, "highest_NQR_line_MHz": 0.487}, "Cl1": {"Vzz_1e21_V_per_m2": 8.32, "asymmetry": 0.76, "Vzz_axis": "along c (towards a neighbouring Sc)", "isotope": "35Cl", "quadrupole_coupling_size_MHz": 16.4, "highest_NQR_line_MHz": 8.98}, "Cl2": {"Vzz_1e21_V_per_m2": -1.77, "asymmetry": 0.84, "Vzz_axis": "at 61° to its shortest bond (to Sc)", "isotope": "35Cl", "quadrupole_coupling_size_MHz": 3.49, "highest_NQR_line_MHz": 1.94}, "Cl3": {"Vzz_1e21_V_per_m2": -1.66, "asymmetry": 0.87, "Vzz_axis": "at 63° to its shortest bond (to Sc)", "isotope": "35Cl", "quadrupole_coupling_size_MHz": 3.28, "highest_NQR_line_MHz": 1.83}, "Cl4": {"Vzz_1e21_V_per_m2": -6.37, "asymmetry": 0.89, "Vzz_axis": "along c", "isotope": "35Cl", "quadrupole_coupling_size_MHz": 12.6, "highest_NQR_line_MHz": 7.06}}}, "ground_state": {"method": "r²SCAN", "program": "dft", "energy_above_hull_meV_per_atom": 1, "magnetic_order": "ferromagnetic"}, "notes_on_the_results": {"notes": ["In 10²¹ V/m², Vzz comes out as +0.42 (asymmetry 0.35) at Sc3. That isn't given as a value, since it changes much with the k-points.", "By Löwdin's projections in the DFT code, Cl1's p orbital along the axis of Vzz holds 1.76 electrons, and the two across it 1.88 each on average; Cl2's p orbital along the axis of Vzz holds 1.83 electrons, and the two across it 1.80 each on average; Cl4's p orbital along the axis of Vzz holds 1.90 electrons, and the two across it 1.80 each on average. These counts move charge from anions to cations, so they compare only between sites with like neighbours, and to about 0.03 electron. In our tests an imbalance of under 0.2 electron followed the gradient poorly.", "At Sc1, Sc2 and N, a coarser mesh of k-points may change the gradient by up to a quarter, or by 0.04 × 10²¹ V/m² where it is small.", "Where the asymmetry is near 1, Vzz's sign and axis say little."]}, "run_times": {"this_property": ["r²SCAN single point with electric field gradients (14 atoms, 648 k-points, spin-polarised): 71 s on 16 vCPUs (Intel Xeon).", "r²SCAN single point with electric field gradients on a coarser k-mesh as a check (14 atoms, 320 k-points, spin-polarised): 70 s on 16 vCPUs (Intel Xeon).", "r²SCAN single point (14 atoms, 320 k-points, spin-polarised): 73 s on 16 vCPUs (AMD EPYC).", "Together these used 57 vCPU-minutes."]}}